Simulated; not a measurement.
{"step": "MoO(OH)Br2* + H* → MoOBr2* + H2O*", "face": "β-Mo₂N(001)", "about": "Part of a network of reactions for the thermal atomic layer deposition of Mo2N on itself. The slab was cut from the crystal at rev-vdW-DF2's lattice (a = 4.244, c = 7.987 Å), and is 10.3 Å thick, with its lowest 67% of atoms held and Mo and N outermost. In rev-vdW-DF2 it had the lowest surface energy of 12 endings with the film's own formula, of 8 low-index faces that aren't polar, each in its smallest cell. In rev-vdW-DF2's tests of this slab with Cl, CO and an adatom, a finer k-mesh than the energies' moved an energy of adsorption by up to 0.03 eV (1.3%), a wider cell (where the site was the same) by 0.01 eV (0.4%), and more held layers by 0.01 eV (0.6%), where the percentages are of those energies' mean size. In rev-vdW-DF2 3.5% of the bulk crystal's phonon modes are imaginary, down to 125i cm⁻¹, so it may distort, though this slab didn't. By that functional's static energies this ending would take up more N wherever the film is stable, so a lone fragment here binds to a face that would probably be partly covered. Vibrations are taken on a rigid slab, so by the reduced mass the stretch of a bond to one of its N, other than H's, can be a quarter or more too low. The film is taken to be this form of the crystal, though it may grow in another, or be amorphous.", "method": "Plane-wave PAW DFT in our DFT code. rev-vdW-DF2 made the structures and vibrations, from starts that learned potentials proposed, and r²SCAN+rVV10, optB88-vdW and RPBE are single points on those structures. optB88-vdW is close kin to rev-vdW-DF2, so their agreement shows little, and RPBE has no dispersion, so it binds large fragments too weakly. A star marks what is adsorbed. Each fragment is alone in its cell on a clean face, where a film that grows is crowded and rough. Energies are electronic, with no zero-point energy unless they say so. The slab is Mo72N36, with its lowest 72 atoms held, in a cell of 1.08 nm² by 25 Å, with a dipole correction. Its k-mesh is 2×2 shifted for structures and 3×3 shifted for energies, which are extrapolated from a Gaussian smearing of 0.2 eV. Each energy had a search for lower electronic states. rev-vdW-DF2's also tested for a magnet, and the other methods have spin only where it found one. Wavenumbers are with the slab held still, so by the reduced mass the stretch of a bond to one of its atoms is too low, by up to about half where that atom is much the lighter. Reactants and products are each at their lowest found, and apart, from runs that aren't among those timed here. Atoms count as bonded within 1.22 times the sum of their covalent radii plus 0.1 Å, and hollows of different stacking aren't told apart.", "search": "The learned potential PET-MAD began 36 scans and 80 guesses with the bonds half made, and refined the lowest, which it also tried at 24 other places. Another learned potential climbed from 32 copies of the lowest tops. DFT tried 2 of the lowest paths, and a lower one may exist. Moves between sites and conformers are taken to be faster than the step. One calculator jumped between all these structures, which is the likely cause of any warning on its trajectory's energy.", "known_errors": ["Against 15 barriers of small molecules on Ru, Rh, Ir and NiAl, derived from measurements (three are those of functionals that match molecular beams, one of them RPBE), the mean absolute error was 0.41 eV (46% of the mean size) in rev-vdW-DF2, 0.50 (55%) in r²SCAN+rVV10, 0.35 (39%) in optB88-vdW and 0.16 (18%) in RPBE. On average rev-vdW-DF2 put the 7 from the gas 0.56 eV (77%) too low, the 5 splittings on the surface 0.29 eV (31%) too low and the 3 recombinations 0.28 eV (22%) too high. In rev-vdW-DF2, 29 differences between them of over 0.2 eV (0.87 on average) were 58% off, and 86% had the right sign. So rev-vdW-DF2 missed our pass mark (0.2 eV and 25%, with differences under 50% off and 85% right in sign). RPBE met it. Trends between faces are barely tested. No measured case had a halogen, a precursor or a large ligand, or was on Mo or a silicide.", "In all 26 whole reactions that were checked against tabulated enthalpies (of metal halides, carbonyls and RuO₄), all four methods put the way from the gaseous precursor to the film too far uphill, by a mean 1.6 to 1.9 eV a molecule (47% to 57% of the mean size). Their spread doesn't show this error, and how it's shared among the steps is unknown.", "A random 162 steps were searched again on PET-MAD alone, about three times as hard and from another seed. In rev-vdW-DF2 its top was over 0.1 eV lower (about 14% of a typical barrier) in 24, and that much higher in 11. Only 10 of the lower ones were converged saddles that lead to the products, and those were at most 0.5 eV lower.", "As a test of the program alone, VASP made r²SCAN+rVV10 single points on the same structures for 1099 steps of smaller fragments without spin. Its barriers differed from our DFT code's by a mean 0.004 eV (0.6% of their mean size), and by at most 0.03."], "outcome": "The top is a saddle that was converged on DFT's forces, with a negative curvature along its mode. DFT relaxations from its two sides gave the structures before and after it. Those could stop at 0.05 eV/Å, so either may be a shelf and no true minimum. It's the highest point of a path of several stages, not all of which DFT followed.", "top_above_the_reactants_eV": {"rev-vdW-DF2": 1.98, "r²SCAN+rVV10": 2.09, "optB88-vdW": 1.98, "RPBE": 1.96, "range": "0.13 eV, 6% of their mean size (0.11 eV without RPBE)"}, "reaction_energy_eV": {"rev-vdW-DF2": 1.54, "r²SCAN+rVV10": 1.62, "optB88-vdW": 1.52, "RPBE": 1.29, "range": "0.33 eV, 22% of their mean size (0.10 eV without RPBE)", "signs": "agree"}, "rates": {"about": "By transition-state theory, at kT/h over the highest in free energy of the top and the two sides, with no tunnelling, diffusion or count of equivalent paths. Where two fragments meet, a constant is per site, and is to be multiplied by both coverages. The adsorbate's atoms vibrate harmonically on a rigid slab, with imaginary modes and those under 50 cm⁻¹ raised to that, which understates the entropy of what is loosely bound.", "°C": [200, 300, 400], "forward": {"rev-vdW-DF2_zero_point_change_to_the_top_eV": -0.03, "rev-vdW-DF2_prefactor_over_the_top_at_300_°C_per_s": "2.2e+13", "log10_rate_constant_per_s": {"rev-vdW-DF2": [-7.4, -3.8, -1.2], "r²SCAN+rVV10": [-8.6, -4.7, -2.0], "optB88-vdW": [-7.5, -3.8, -1.2], "RPBE": [-7.3, -3.7, -1.1], "range": [1.3, 1.0, 0.9], "range_without_RPBE": [1.2, 0.9, 0.8]}}, "backward": {"rev-vdW-DF2_zero_point_change_to_the_top_eV": -0.18, "rev-vdW-DF2_prefactor_over_the_top_at_300_°C_per_s": "5.9e+11", "log10_rate_constant_per_s": {"rev-vdW-DF2": [9.0, 9.5, 9.8], "r²SCAN+rVV10": [8.6, 9.2, 9.6], "optB88-vdW": [8.7, 9.2, 9.6], "RPBE": [6.4, 7.4, 8.0], "range": [2.6, 2.1, 1.8], "range_without_RPBE": [0.4, 0.3, 0.2]}}}, "in_rev-vdW-DF2": {"apart": {"MoO(OH)Br2*": "Mo to 4 Mo; Br to 1 Mo (×2); O to 1 Mo (×2)", "H*": "H to 4 Mo", "MoOBr2*": "Mo to 4 Mo; Br to 1 Mo (×2); O to 1 Mo", "H2O*": "O to 1 Mo"}, "along_the_path": {"before": {"eV_against_the_top_on_the_structures_mesh": -1.86, "parting_Mo1–O4_Å": 2.04, "forming_O4–H7_Å": 2.9, "bonded": "Mo to 4 Mo; Br to 1 Mo (×2); O to 1 Mo (×2); H to 5 Mo"}, "top": {"eV_against_the_top_on_the_structures_mesh": 0.0, "parting_Mo1–O4_Å": 2.2, "forming_O4–H7_Å": 1.21, "bonded": "Mo to 4 Mo; Br to 1 Mo (×2); O to 1 Mo (×2); H to 1 Mo"}, "after": {"eV_against_the_top_on_the_structures_mesh": -0.42, "parting_Mo1–O4_Å": 2.56, "forming_O4–H7_Å": 0.98, "bonded": "Mo to 4 Mo; Br to 1 Mo (×2); O to 1 Mo (×2)"}}, "at_the_top": {"bonds_to_the_slab_Å": {"Mo1–Mo(s)": [2.75, 2.89, 2.91, 2.93], "Br2–Mo(s)": [2.63], "Br3–Mo(s)": [2.67], "O4–Mo(s)": [2.27], "O6–Mo(s)": [2.01], "H7–Mo(s)": [2.11]}, "own_bonds_Å": {"Mo1–Br2": 2.55, "Mo1–Br3": 2.64, "Mo1–O4": 2.2, "O4–H5": 0.98, "Mo1–O6": 1.83, "O4–H7": 1.21}, "bader_charge_e": -1.09, "bader_charges_e": {"Mo1": 1.16, "Br2": -0.47, "Br3": -0.54, "O4": -1.1, "H5": 0.57, "O6": -0.93, "H7": 0.23}, "work_function_eV": {"clean": 4.15, "with_it": 4.3}, "d_band_centre_of_the_bonded_atoms_when_clean_eV": -0.3, "largest_move_of_a_slab_atom_Å": 0.15, "wavenumbers_cm-1": "1209i 53 63 71 99 121 127 161 172 189 219 233 263 357 409 585 633 680 907 1207 3469", "structure_Å": "Mo1 0.00 0.00 1.75; Br2 1.69 1.82 2.36; Br3 -1.90 1.70 2.43; O4 -1.57 -1.53 1.94; H5 -2.43 -1.13 2.22; O6 1.26 -1.33 1.83; H7 -1.88 -2.56 1.38; Mo(s) -1.51 -1.36 -0.32; Mo(s) 1.45 1.58 -0.25; Mo(s) -1.50 1.55 -0.20; Mo(s) 1.45 -1.33 -0.17"}}, "run_times": ["a search for a fragment's poses with the learned potential PET-MAD (114 atoms): 1,074 s on 16 vCPUs (AMD EPYC).", "a search for a step's saddles with the learned potential PET-MAD (115 atoms): 4,824 s on 16 vCPUs (AMD EPYC).", "rev-vdW-DF2 search for a saddle and its ends in our DFT code, with the learned potential PET-MAD choosing the steps, 2 runs (115 atoms): 852 to 2,071 s each on 16 vCPUs (AMD EPYC, Intel Xeon).", "rev-vdW-DF2 relaxation of a slab in our DFT code (108 atoms): 56 s on 16 vCPUs (AMD EPYC).", "rev-vdW-DF2 single point on a slab in our DFT code, with a search for lower electronic states, 3 runs (108 to 115 atoms): 35 to 1,516 s each on 16 vCPUs (AMD EPYC, Intel Xeon).", "r²SCAN+rVV10 single point on a slab in our DFT code, with a search for lower electronic states, 2 runs (108 to 115 atoms): 332 to 419 s each on 16 vCPUs (Intel Xeon).", "optB88-vdW single point on a slab in our DFT code, with a search for lower electronic states, 2 runs (108 to 115 atoms): 142 to 247 s each on 16 vCPUs (Intel Xeon).", "RPBE single point on a slab in our DFT code, with a search for lower electronic states, 2 runs (108 to 115 atoms): 87 to 180 s each on 16 vCPUs (AMD EPYC, Intel Xeon).", "searches for saddles and their ends with a learned potential, and not DFT (115 atoms): 27 s on one shared H100.", "rev-vdW-DF2 force constants of an adsorbate by finite differences in our DFT code, 2 runs (115 atoms): 359 to 483 s each on 16 vCPUs (AMD EPYC)."]}